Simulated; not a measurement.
{"material": "amorphous Fe₆₉Ni₁₆B₁₅", "nominal_atomic_percent": {"B": 15.0, "Fe": 69.0, "Ni": 16.0}, "how_its_cells_were_made": "The learned potential PET-OMat-S 1.0 cooled 4 melts of about 100 atoms (starting temperature 2500 to 2700 K) at 69 to 74 K/ps, with its pressure corrected to DFT's, to 45% of their starting temperature, and then to 300 K in a few ps. VASP, in r²SCAN at one k-point, with collinear spin from a ferromagnetic start, then relaxed each glass's atoms and volume at 0 K. So fast a quench leaves more disorder than a real glass has, and the composition may really crystallise or unmix.", "cell": "Number 4 of 4. One cell's values scatter about the glass's.", "atoms_in_the_cell": {"B": 16, "Fe": 71, "Ni": 16}, "structure": {"method": "A learned potential's quench, relaxed in r²SCAN by VASP.", "cubic_cell_side_angstrom": 10.337, "positions_angstrom": {"B": [[0.67, 10.09, 8.69], [5.68, 9.48, 8.28], [0.31, 4.82, 0.24], [8.89, 10.3, 10.32], [9.09, 1.74, 6.62], [8.54, 4.91, 5.4], [3.03, 1.8, 8.28], [3.47, 0.97, 1.11], [3.29, 7.73, 5.51], [1.0, 3.83, 6.85], [9.27, 4.95, 9.27], [9.98, 7.88, 1.32], [1.97, 2.02, 1.42], [2.38, 6.53, 2.66], [9.84, 9.51, 4.88], [6.1, 10.09, 4.28]], "Fe": [[4.86, 5.98, 8.08], [9.74, 0.87, 3.62], [9.43, 6.68, 4.39], [9.3, 3.75, 7.26], [4.8, 0.89, 7.33], [2.21, 5.49, 0.82], [9.0, 1.26, 8.7], [6.18, 9.06, 6.05], [1.17, 8.37, 5.7], [0.24, 6.0, 2.22], [0.16, 6.82, 10.0], [5.12, 4.79, 2.56], [4.21, 6.94, 1.78], [2.76, 6.56, 9.16], [6.93, 9.65, 10.05], [8.89, 8.4, 6.39], [1.8, 10.32, 2.16], [2.99, 3.95, 8.01], [2.38, 10.3, 7.48], [6.82, 7.7, 8.0], [9.11, 8.96, 8.7], [2.7, 8.48, 3.57], [8.09, 7.58, 0.02], [1.99, 3.32, 10.13], [0.22, 8.62, 3.19], [8.09, 0.4, 5.35], [6.28, 4.51, 4.82], [1.82, 2.23, 3.55], [1.95, 0.91, 9.92], [2.96, 2.0, 6.07], [0.83, 7.89, 7.98], [9.91, 3.03, 9.93], [6.33, 8.72, 1.89], [6.31, 6.7, 3.58], [8.69, 9.52, 1.79], [2.16, 4.25, 5.33], [6.19, 2.73, 3.04], [10.2, 0.0, 6.79], [8.16, 2.82, 4.86], [4.15, 2.31, 9.88], [6.9, 5.6, 9.37], [7.3, 0.73, 2.93], [7.49, 6.71, 5.69], [4.46, 4.97, 10.33], [0.92, 2.05, 7.98], [5.21, 7.72, 9.92], [6.5, 6.16, 1.24], [10.28, 4.23, 4.21], [1.59, 0.17, 4.71], [5.63, 1.6, 5.16], [6.42, 3.52, 0.78], [6.31, 1.45, 9.23], [2.37, 4.52, 2.97], [3.92, 2.89, 1.82], [3.95, 9.28, 1.39], [0.87, 5.02, 8.51], [10.3, 1.27, 1.24], [7.0, 4.85, 7.07], [7.92, 4.87, 3.17], [7.78, 3.41, 9.13], [3.87, 6.0, 4.23], [0.1, 5.89, 6.35], [4.06, 0.74, 3.39], [2.43, 8.87, 9.58], [1.49, 6.41, 4.44], [3.81, 9.84, 5.49], [1.83, 7.88, 1.27], [4.47, 4.36, 6.23], [5.44, 3.59, 8.44], [7.05, 2.3, 6.99], [7.85, 8.78, 4.04]], "Ni": [[4.36, 10.22, 9.56], [0.32, 9.42, 0.23], [0.41, 2.29, 5.58], [4.96, 8.5, 3.86], [7.91, 1.52, 0.64], [4.06, 8.43, 7.62], [8.41, 7.12, 2.31], [5.13, 6.89, 5.96], [8.66, 4.96, 0.86], [8.91, 6.46, 8.07], [8.7, 2.81, 2.45], [4.08, 3.22, 4.2], [0.53, 3.57, 1.82], [7.4, 10.25, 7.61], [2.65, 6.31, 6.73], [5.54, 0.95, 1.23]]}}, "density": {"method": "The volume that VASP's r²SCAN gave after the learned potential's quench.", "known_error": "Against 31 measured amorphous metals it was 3% high on average, and its root-mean-square error in a change was 9%.", "g_per_cm3": 7.63}}